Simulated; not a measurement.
{"formula": "NaClO3", "space_group": "P2_13", "property": "relaxed structure and ground state", "method": {"name": "vdW-DF-cx", "program": "VASP 6.6.1", "in_general": "The crystal is relaxed with density functional theory in VASP, a plane-wave PAW code, using vdW-DF-cx, a nonlocal van der Waals functional, with spin. DFT starts from a learned potential's guess (PET-MAD or PET-OMat) where that lies near the starting structure, and from the starting structure too where the guess goes far. A few collinear magnetic orders are tried wherever a moment survives, and the relaxation keeps the starting symmetry unless such an order lowers it. All this is at 0 K, for perfectly ordered crystals, without zero-point energy, spin–orbit coupling or a Hubbard U. VASP gives the energies, forces and stresses, and our own optimiser moves the atoms and the cell, with the stress corrected for the finite cutoff."}, "values": {"volume_Å3_per_atom": 14.49, "density_g_per_cm3": 2.44, "formation_energy_eV_per_atom": -0.758, "band_gap_eV": 5.62, "least_direct_gap_eV": 5.62, "magnetic_order": "none"}, "structure": {"cell": {"a": 6.617}, "sites": [["Na", "4a", 0.0677, 0.0677, 0.0677], ["Cl", "4a", 0.4164, 0.4164, 0.4164], ["O", "12b", 0.0028, 0.1983, 0.4061]], "relaxed_in": "vdW-DF-cx", "starting_structure": "a measured one from the Crystallography Open Database", "before_relaxation": {"space_group": "P2_13", "cell": {"a": 6.57}, "sites": [["Na", "4a", 0.064, 0.064, 0.064], ["Cl", "4a", 0.417, 0.417, 0.417], ["O", "12b", 0, 0.197, 0.408]]}}, "measured": ["Measured at an unlisted temperature: a = 6.570 Å (Zeitschrift für Kristallographie 71, 517, 1929; COD 1010216). Cells that old were often given in kX units, and so may be 0.2% too short. The relaxed volume is 2.2% larger. In the measured cell, the relaxed fractional coordinates put every atom within 0.05 Å of its measured place."], "notes_on_the_results": {"notes": ["Relaxed NaClO₃: space group P2_13, 20 atoms in the primitive cell, 14.49 Å³ per atom, 2.44 g/cm³", "Neighbours: Na has 6 O (3 at 2.44 and 3 at 2.49 Å) [NaO₆ octahedron, angles 84 to 105°]. Cl has 3 O at 1.51 Å. O has 1 Cl at 1.51 Å and 2 Na at 2.44 and 2.49 Å.", "Formation energy: −0.758 eV per atom, from bcc Na (space group Im-3m), Cl₂ molecules and O₂ molecules.", "Magnetism: no moments survive from a start with parallel spins.", "Band gap (vdW-DF-cx): 5.62 eV, direct, at a point near k = (0.4, 0, 0). Here k is in the reciprocal axes of the conventional cell."]}, "run_times": {"this_calculation": ["VASP, vdW-DF-cx single point, 2 runs (20 atoms): 34 s (5×5×5 k-mesh) and 38 s (3×3×3 k-mesh, spin-polarised, light settings) on 32 vCPUs (AMD EPYC).", "The learned potential PET-OMat, finite-difference Hessian to precondition DFT's relaxation (20 atoms): 9 s on 4 vCPUs (Intel Xeon).", "VASP, vdW-DF-cx relaxation (20 atoms, 3×3×3 k-mesh, 3 steps): 47 s on 32 vCPUs (Intel Xeon).", "VASP, vdW-DF-cx single point with band energies (20 atoms, 32 k-points, bands at 45 k-points): 59 s on 32 vCPUs (AMD EPYC).", "Together these used 96 vCPU-minutes."]}}